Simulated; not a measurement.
{"material": "amorphous SiO₂/largely crystalline HfO₂ with an oxide layer of 75% Gd and 25% Mg", "family": "dipole layers between amorphous silica and largely crystalline hafnia", "design": {"dopant": "Gd", "codopant": "Mg", "share": 25}, "added_cations_1e14_per_cm2": {"Gd": 5.44, "Mg": 1.81}, "method": "Learned potentials made this structure. NEP89 quenched the two films, and PET-MAD relaxed them, and then, with every mass set to 25 u, melted the middle of the stack at 5000 K, held it at 3200 K for 4.5 ps, cooled it to 1400 K in 9 ps and then to 100 K, and relaxed it. r²SCAN in VASP at 420 eV (PAW, Γ point, dipole correction) then relaxed it for up to 12 steps, towards 0.12 eV/Å. Atoms tagged 0 stayed where the potentials put them, and those tagged 2 moved as one body. A threshold shift is the vacuum step of a blank, which is the same stack with a layer of HfO₂, less this stack's. The learned potential is poor for open 4f shells, so it melted Y in place of Gd, and only the DFT relaxation tells the two apart. There Gd is trivalent, with its 4f electrons held in the core, so their levels are left out of the gap. Our DFT code has no PAW file of Eu, Gd or Yb with 4f in the core, so VASP calculated these cells. The undoped ones are our DFT code's.", "check_against_measurements": "This method missed its check: for six elements, differences between mean shifts were 0.32 V off, where 0.25 was allowed and predicting no change gives 0.44. That supports a large change's direction, and not its size. The other quantities are unchecked. Measured with Gd alone, in other stacks: about −0.35 V from a cap of unknown dose, though +0.11 V without the gate's silicon overlayer (Caraveo-Frescas et al., Applied Physics Letters, 2012).", "limits": "There is no silicon channel, gate metal or fixed charge, and the layer was put at the interface by hand. The potentials have no explicit long-range electrostatics. PET-MAD's energies favour large dipoles more than r²SCAN's do, so it probably exaggerates differences between layers. The slab's free faces can set its gap. The melt's height is fixed by an assumed volume for each oxide, which the added thickness mostly repeats.", "note": "This is one small glass. Its step scatters from glass to glass by 0.6 to 1.2 V, depending on the layer, so only the mean of many is a prediction. A state's shares are of its weight inside VASP's PAW spheres, and another division would give other shares.", "zero_of_the_shifts": "The blank only adds HfO₂ to HfO₂, which should shift nothing, yet its vacuum step lies 0.26 ± 0.05 V from that of the stack with no layer, for an unknown cause. So the zero of these shifts is unsure by about that much, and those from the blank were mostly more negative than the measured ones.", "threshold_shift_of_all_cells_V": {"mean": -0.456, "standard_error": 0.075, "cells": 126, "mean_from_the_stack_with_no_layer": -0.186}, "r2SCAN": {"vacuum_step_hafnia_less_silica_eV": -0.509, "slab_gap_eV": 4.55, "highest_filled_state_shares": {"Si": 0.01, "O": 0.97, "Hf": 0.01, "Mg": 0.0, "Gd": 0.01}, "lowest_empty_state_shares": {"Si": 0.0, "O": 0.15, "Hf": 0.85, "Mg": 0.0, "Gd": 0.0}, "threshold_shift_V": -1.408, "largest_force_left_eV_per_angstrom": 0.107, "dopants": {"Gd": {"effective_coordination_number": 5.33, "oxygen_bond_angstrom": 2.293, "share_of_its_oxygens_on_Si": 0.35, "share_of_its_oxygens_on_Hf": 0.65}, "Mg": {"effective_coordination_number": 4.31, "oxygen_bond_angstrom": 1.993, "share_of_its_oxygens_on_Si": 0.22, "share_of_its_oxygens_on_Hf": 0.78}}, "Si_O_Si_bridges": 42, "oxygens_on_one_Si": 11, "O_O_bonds": 0}, "structure_from_the_learned_potentials": {"cell_angstrom": [10.5, 10.5, 28.0], "elements": "Si Si O O Si O Si O O O O O Si O O O Si O O O O Si O O Si O O O O O Si O O O O O O Si O O Si O O O Si O O O O O O Si O Si O O O Si O Si Si O Si Si Si Si Si O Si O Si O O O O Hf O Hf O O Hf O O Hf Hf Hf O Hf Hf O Hf O O O O O O O O Hf Hf O O O Hf Hf O Hf O O O O O Hf O O Hf Hf O O O Hf O O O O O Hf O O O Hf Hf O O O O Hf Hf Hf O O O O O O O O Mg O Gd O O O Mg Gd O Gd Gd O Gd O Gd", "tags": "1110110010101001010011110011100110001110111001110010000001111010000001102221222211111211211112222121222122122211211222111121112111222122112121211111111111111111111", "positions_angstrom": [[10.183, 8.451, 11.132], [8.684, 1.072, 10.387], [9.474, 7.872, 9.759], [8.092, 8.083, 7.541], [0.155, 2.594, 8.895], [8.193, 0.248, 14.088], [3.524, 4.917, 7.566], [3.116, 3.634, 6.622], [2.193, 5.885, 12.783], [4.098, 6.416, 5.074], [6.096, 0.733, 12.265], [0.769, 2.7, 5.645], [2.228, 9.849, 11.62], [2.774, 8.664, 6.044], [2.64, 6.227, 7.207], [7.539, 1.869, 9.564], [5.498, 5.743, 5.707], [0.483, 3.496, 10.167], [1.29, 6.825, 5.119], [4.812, 10.078, 5.638], [4.396, 6.961, 11.759], [4.598, 3.483, 9.912], [10.234, 7.177, 12.085], [5.618, 9.9, 9.932], [6.309, 0.128, 5.833], [5.06, 5.32, 7.213], [6.458, 6.033, 13.073], [3.925, 3.214, 11.301], [3.492, 4.363, 9.078], [6.863, 2.955, 7.276], [2.055, 2.389, 6.601], [4.953, 1.82, 9.066], [3.272, 0.019, 10.586], [10.346, 6.828, 7.46], [1.585, 2.335, 8.16], [8.13, 5.674, 8.554], [1.829, 0.704, 12.402], [6.493, 9.999, 11.338], [8.002, 10.136, 10.657], [6.619, 6.899, 5.651], [1.724, 1.342, 13.934], [10.003, 1.17, 9.471], [6.625, 6.545, 10.461], [3.594, 10.123, 8.074], [2.75, 7.057, 5.814], [8.272, 4.459, 10.946], [6.033, 4.136, 9.65], [9.829, 9.636, 12.306], [6.418, 1.572, 5.073], [9.166, 7.465, 5.219], [6.784, 1.967, 17.077], [3.431, 10.082, 6.467], [10.021, 4.987, 5.708], [7.791, 7.989, 5.933], [2.642, 0.963, 6.103], [6.151, 4.342, 5.099], [6.517, 0.387, 7.418], [6.031, 7.0, 11.883], [1.14, 9.07, 10.7], [3.269, 7.109, 12.899], [4.315, 0.166, 9.408], [9.66, 3.036, 7.629], [7.324, 5.159, 9.931], [9.029, 7.041, 8.38], [10.364, 6.546, 5.849], [6.956, 3.012, 5.643], [6.589, 1.735, 8.303], [8.534, 3.008, 5.246], [9.867, 3.431, 6.054], [2.42, 0.368, 14.968], [9.45, 0.497, 13.123], [7.341, 9.453, 5.38], [5.981, 7.196, 22.92], [8.374, 8.945, 20.913], [3.174, 0.195, 22.868], [5.641, 7.128, 17.438], [5.652, 1.946, 21.109], [9.79, 0.192, 21.399], [5.981, 0.196, 22.921], [3.124, 8.947, 20.911], [7.082, 5.34, 14.827], [8.804, 6.454, 14.733], [4.284, 2.03, 17.261], [3.017, 2.06, 18.816], [0.359, 3.501, 17.736], [7.125, 8.945, 22.498], [9.491, 7.288, 19.222], [8.17, 1.933, 18.75], [4.539, 7.196, 21.394], [1.898, 4.656, 16.845], [2.934, 8.728, 18.773], [1.454, 1.666, 17.746], [1.788, 7.002, 18.682], [5.652, 5.445, 21.108], [3.123, 1.947, 20.911], [0.732, 0.192, 22.924], [3.123, 5.449, 20.912], [4.324, 5.475, 17.19], [8.422, 3.697, 22.873], [8.266, 5.399, 18.753], [1.877, 5.443, 22.499], [5.981, 3.697, 22.922], [0.402, 8.944, 21.111], [9.513, 0.137, 19.245], [7.126, 5.445, 22.499], [1.876, 1.943, 22.499], [9.741, 5.256, 17.367], [7.126, 1.945, 22.499], [0.731, 3.694, 22.927], [3.172, 3.696, 22.867], [6.968, 5.268, 17.01], [1.504, 9.255, 17.416], [8.373, 1.947, 20.914], [5.54, 0.32, 17.439], [4.12, 8.692, 17.13], [3.173, 7.196, 22.87], [9.789, 7.193, 21.399], [4.54, 3.697, 21.395], [3.972, 0.144, 19.107], [9.553, 3.639, 19.325], [6.926, 0.289, 18.998], [2.924, 5.361, 18.727], [0.401, 5.444, 21.112], [0.04, 4.397, 13.153], [7.699, 3.558, 14.039], [7.054, 3.692, 18.969], [0.401, 1.944, 21.114], [5.646, 3.661, 17.457], [4.347, 3.735, 19.189], [5.824, 0.027, 15.457], [0.733, 7.193, 22.924], [1.878, 8.942, 22.498], [9.789, 3.693, 21.4], [6.251, 7.207, 15.522], [8.422, 7.196, 22.873], [8.422, 0.194, 22.871], [5.337, 3.901, 15.301], [8.146, 8.984, 18.809], [4.541, 0.197, 21.396], [0.024, 6.263, 13.753], [5.651, 8.946, 21.108], [9.508, 2.022, 17.263], [8.373, 5.448, 20.914], [4.287, 7.163, 19.238], [2.295, 2.869, 13.902], [6.462, 8.572, 12.149], [7.042, 7.078, 18.882], [1.77, 3.747, 19.221], [8.888, 3.635, 12.491], [3.723, 6.99, 14.445], [0.136, 7.307, 17.234], [9.183, 9.06, 16.985], [0.068, 1.233, 14.048], [6.628, 9.001, 17.383], [0.078, 0.246, 17.51], [2.7, 8.831, 15.419], [2.724, 8.706, 12.739], [6.416, 1.757, 14.22], [1.811, 3.85, 11.845], [1.06, 7.291, 15.177], [7.483, 8.972, 15.333], [9.042, 1.64, 11.918], [3.296, 4.776, 15.184]]}, "structure_after_r2SCAN": {"cell_angstrom": [10.5, 10.5, 28.0], "elements": "Si Si O O Si O Si O O O O O Si O O O Si O O O O Si O O Si O O O O O Si O O O O O O Si O O Si O O O Si O O O O O O Si O Si O O O Si O Si Si O Si Si Si Si Si O Si O Si O O O O Hf O Hf O O Hf O O Hf Hf Hf O Hf Hf O Hf O O O O O O O O Hf Hf O O O Hf Hf O Hf O O O O O Hf O O Hf Hf O O O Hf O O O O O Hf O O O Hf Hf O O O O Hf Hf Hf O O O O O O O O Mg O Gd O O O Mg Gd O Gd Gd O Gd O Gd", "tags": "1110110010101001010011110011100110001110111001110010000001111010000001102221222211111211211112222121222122122211211222111121112111222122112121211111111111111111111", "positions_angstrom": [[10.202, 8.377, 11.053], [8.691, 0.908, 10.308], [9.45, 7.88, 9.703], [8.092, 8.083, 7.541], [0.112, 2.478, 8.853], [8.148, 0.017, 13.974], [3.524, 4.917, 7.566], [3.116, 3.634, 6.622], [2.082, 5.77, 12.399], [4.098, 6.416, 5.074], [6.065, 0.585, 12.141], [0.769, 2.7, 5.645], [2.197, 9.776, 11.503], [2.774, 8.664, 6.044], [2.64, 6.227, 7.207], [7.557, 1.782, 9.554], [5.498, 5.743, 5.707], [0.319, 3.348, 10.157], [1.29, 6.825, 5.119], [4.812, 10.078, 5.638], [4.329, 6.924, 11.513], [4.628, 3.442, 9.896], [10.215, 7.055, 11.924], [5.624, 9.753, 9.857], [6.309, 0.128, 5.833], [5.06, 5.32, 7.213], [6.29, 5.783, 12.872], [3.982, 3.12, 11.281], [3.508, 4.335, 9.077], [6.863, 2.955, 7.276], [2.055, 2.389, 6.601], [4.975, 1.77, 9.059], [3.314, -0.039, 10.571], [10.346, 6.828, 7.46], [1.585, 2.335, 8.16], [8.13, 5.674, 8.554], [1.728, 0.629, 12.247], [6.492, 9.834, 11.269], [8.0, 9.981, 10.592], [6.619, 6.899, 5.651], [1.678, 1.178, 13.815], [9.985, 1.012, 9.344], [6.596, 6.51, 10.348], [3.594, 10.123, 8.074], [2.75, 7.057, 5.814], [8.258, 4.452, 10.938], [6.063, 4.065, 9.588], [9.862, 9.503, 12.247], [6.418, 1.572, 5.073], [9.166, 7.465, 5.219], [6.66, 1.548, 16.719], [3.431, 10.082, 6.467], [10.021, 4.987, 5.708], [7.791, 7.989, 5.933], [2.642, 0.963, 6.103], [6.151, 4.342, 5.099], [6.517, 0.387, 7.418], [5.944, 6.873, 11.765], [1.129, 9.013, 10.552], [3.159, 6.96, 12.621], [4.356, 0.107, 9.397], [9.66, 3.036, 7.629], [7.327, 5.126, 9.892], [9.029, 7.041, 8.38], [10.364, 6.546, 5.849], [6.956, 3.012, 5.643], [6.589, 1.735, 8.303], [8.534, 3.008, 5.246], [9.867, 3.431, 6.054], [2.416, 0.164, 14.768], [9.417, 0.341, 13.064], [7.341, 9.453, 5.38], [5.85, 6.729, 22.58], [8.243, 8.478, 20.573], [3.043, -0.272, 22.528], [5.527, 6.721, 17.197], [5.521, 1.479, 20.769], [9.66, -0.275, 21.058], [5.85, -0.27, 22.58], [2.993, 8.48, 20.571], [6.979, 5.032, 14.596], [8.67, 6.244, 14.474], [4.188, 1.597, 16.968], [2.892, 1.617, 18.489], [0.233, 3.07, 17.413], [6.994, 8.478, 22.158], [9.369, 6.822, 18.907], [8.053, 1.493, 18.416], [4.408, 6.729, 21.053], [1.754, 4.316, 16.57], [2.822, 8.289, 18.484], [1.333, 1.245, 17.42], [1.694, 6.579, 18.399], [5.521, 4.978, 20.768], [2.992, 1.48, 20.571], [0.601, -0.274, 22.584], [2.992, 4.982, 20.571], [4.214, 5.056, 16.923], [8.291, 3.23, 22.532], [8.142, 4.955, 18.441], [1.746, 4.976, 22.158], [5.85, 3.23, 22.582], [0.271, 8.478, 20.77], [9.398, -0.307, 18.926], [6.995, 4.978, 22.158], [1.746, 1.477, 22.158], [9.589, 4.797, 17.045], [6.995, 1.478, 22.159], [0.6, 3.227, 22.586], [3.041, 3.229, 22.526], [6.844, 4.864, 16.74], [1.421, 8.869, 17.15], [8.242, 1.48, 20.574], [5.419, -0.141, 17.147], [4.045, 8.297, 16.88], [3.042, 6.729, 22.529], [9.658, 6.726, 21.058], [4.409, 3.23, 21.054], [3.858, -0.294, 18.795], [9.432, 3.18, 18.989], [6.823, -0.136, 18.657], [2.791, 4.917, 18.427], [0.27, 4.977, 20.772], [0.028, 4.168, 13.035], [7.684, 3.303, 13.867], [6.932, 3.239, 18.643], [0.27, 1.477, 20.773], [5.524, 3.238, 17.17], [4.211, 3.293, 18.867], [5.667, -0.437, 15.189], [0.602, 6.727, 22.583], [1.747, 8.476, 22.157], [9.658, 3.226, 21.059], [6.073, 6.8, 15.282], [8.291, 6.729, 22.533], [8.292, -0.273, 22.531], [5.264, 3.554, 15.031], [8.049, 8.543, 18.489], [4.41, -0.27, 21.055], [-0.087, 6.036, 13.527], [5.52, 8.48, 20.768], [9.383, 1.588, 16.942], [8.242, 4.981, 20.573], [4.174, 6.721, 18.93], [2.251, 2.696, 13.788], [6.448, 8.419, 12.126], [6.941, 6.642, 18.6], [1.644, 3.297, 18.884], [8.882, 3.424, 12.352], [3.628, 6.74, 14.147], [0.044, 6.856, 16.939], [9.091, 8.633, 16.692], [0.035, 1.059, 13.996], [6.535, 8.559, 17.1], [-0.04, -0.182, 17.206], [2.65, 8.583, 15.164], [2.646, 8.582, 12.582], [6.332, 1.501, 14.176], [1.79, 3.656, 11.697], [1.017, 6.962, 14.893], [7.395, 8.546, 15.008], [9.062, 1.463, 11.831], [3.208, 4.535, 14.914]]}, "run_times": ["melt and quench of 2 cells with the learned potential PET-MAD, 64 runs (163 atoms): 2,871 to 4,697 s each on 4 vCPUs (AMD EPYC).", "r²SCAN relaxation in VASP, 126 runs (163 atoms): 988 to 4,144 s each on 16 vCPUs (AMD EPYC, Intel Xeon).", "HSE06 single point in VASP, 4 runs (163 atoms): 1,244 to 1,640 s each on 16 vCPUs (AMD EPYC, Intel Xeon)."]}